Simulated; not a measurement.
{"formula": "YP5O14", "space_group": "C2/c", "property": "lattice thermal conductivity", "of": {"temperature_K": 600}, "method": {"name": "the phonons' Boltzmann equation with three-phonon, four-phonon and isotope scattering, and wave-like tunnelling between branches, on forces from r²SCAN", "program": "The DFT code, phono3py 4.13 and FourPhonon 1.3, with our own scripts for the force constants", "known_error": "In our test of r²SCAN near 300 K on 7 crystals with such strongly damped phonons, it was typically a factor of 1.4 from the measured value, and mostly too low."}, "notes": ["The crystal is taken as perfectly ordered, and any mixing of its elements on one kind of site, as in a solid solution, would usually lower the conductivity, and greatly if their masses differ widely.", "The conductivity is a mean over directions, for the perfect lattice as it is at 0 K, whether or not that survives to this temperature.", "The force constants were fitted to the forces in 70 randomly displaced supercells, with Born charges found by perturbation theory with r²SCAN.", "The strongest bonds set the cubic forces' share, which says little of a loosely held atom.", "The carriers' medians are weighted by the heat that each mode carries, and that of the free path needn't be the product of the other two. These medians follow whichever modes still carry the heat, so more scattering can raise them.", "Branches are counted from the lowest at each wavevector.", "The phonons' mesh has 90 wavevectors, and a listed mode's share of the heat is that of all its equivalent wavevectors together. The modes nearest Γ also stand for the longer waves that the mesh misses, so their shares, and those of the lowest frequencies, depend on the mesh. The four-phonon rates are sampled at random, so the lifetime and share of a mode that is scattered mostly that way can be far off.", "Tunnelling between branches is in the conductivity, and is left out of the shares of the heat and of the medians.", "An element's sites are numbered in the order in which the structure lists them.", "Wavevectors q are in the reciprocal axes of the conventional cell.", "The remaining notes are on the crystal's structure and ground state.", "The gap in r²SCAN is typically 20 to 30% too narrow, by our tests."], "caution": "Some of these results are doubtful; see the notes after them.", "values": {"conductivity_W_per_m_K": 1.3, "conductivity_by_axis_W_per_m_K": {"a": 1.4, "b": 1.3, "c": 1.3}, "principal_conductivities_W_per_m_K": [1.1, 1.3, 1.5], "isotopically_pure_conductivity_W_per_m_K": 1.3, "conductivity_in_100_nm_grains_W_per_m_K": 1.2, "conductivity_by_axis_within_one_100_nm_grain_W_per_m_K": {"a": 1.3, "b": 1.3, "c": 1.1}, "frequency_below_which_heat_is_carried_in_100_nm_grains_cm-1": {"50%": 47, "90%": 440}, "percent_of_heat_by_the_lowest_three_branches_in_100_nm_grains": 58, "lattice_thermal_diffusivity_mm2_per_s": 0.49, "isochoric_heat_capacity_MJ_per_m3_K": 2.7, "heat_carriers": {"median_free_path_nm": 9.7, "median_speed_km_per_s": 3.1, "median_lifetime_ps": 2.6, "percent_of_heat_capacity_that_carries_half_the_heat": 0.21}, "frequency_below_which_heat_is_carried_cm-1": {"50%": 43, "90%": 357}, "percent_of_heat_by_frequency_cm-1": {"0 to 100": 74, "100 to 200": 11, "200 to 300": 4, "300 to 400": 2, "400 to 500": 3, "500 to 600": 1, "over 600": 5}, "percent_of_heat_by_branch": {"1": 26, "2": 23, "3": 16, "4": 1, "5": 1, "6": 1, "7 to 240": 33}, "modes_that_carry_the_most_heat": [{"branch": 3, "at": "q = (0, 0, 1/5)", "equivalent_wavevectors": 2, "frequency_cm-1": 33, "speed_km_per_s": 6.1, "lifetime_ps": 9.1, "percent_of_heat": 7.3}, {"branch": 1, "at": "q = (0, 0, 1/5)", "equivalent_wavevectors": 2, "frequency_cm-1": 19, "speed_km_per_s": 3.6, "lifetime_ps": 25, "percent_of_heat": 7.0}, {"branch": 2, "at": "q = (0, 0, 1/5)", "equivalent_wavevectors": 2, "frequency_cm-1": 20, "speed_km_per_s": 3.6, "lifetime_ps": 22, "percent_of_heat": 6.5}, {"branch": 2, "at": "q = (0, 1/3, 1/5)", "equivalent_wavevectors": 4, "frequency_cm-1": 39, "speed_km_per_s": 3.5, "lifetime_ps": 4.3, "percent_of_heat": 3.6}, {"branch": 2, "at": "q = (0, 1/3, 0)", "equivalent_wavevectors": 2, "frequency_cm-1": 34, "speed_km_per_s": 3.7, "lifetime_ps": 5.9, "percent_of_heat": 3.5}, {"branch": 2, "at": "q = (1/3, 0, 0)", "equivalent_wavevectors": 2, "frequency_cm-1": 33, "speed_km_per_s": 3.7, "lifetime_ps": 5.5, "percent_of_heat": 3.3}, {"branch": 3, "at": "q = (0, 1/3, 0)", "equivalent_wavevectors": 2, "frequency_cm-1": 47, "speed_km_per_s": 5.0, "lifetime_ps": 2.7, "percent_of_heat": 3.0}, {"branch": 1, "at": "q = (0, 1/3, 1/5)", "equivalent_wavevectors": 4, "frequency_cm-1": 33, "speed_km_per_s": 3.4, "lifetime_ps": 3.7, "percent_of_heat": 2.9}], "heat_capacity_weighted_anharmonic_linewidth_percent_of_frequency": 6.3, "that_linewidth_without_four_phonon_scattering_percent": 3.2, "cubic_forces_at_classical_thermal_displacements_percent_of_harmonic": 18, "four_phonon_percent_of_heat_carrying_phonons_scattering": 34, "tunnelling_percent_of_conductivity": 66}, "structure": {"cell": {"a": 12.919, "b": 12.791, "c": 12.467, "beta": 91.43}, "sites": [["Y", "4e", 0, 0.0201, 0.25], ["Y", "4e", 0, 0.4684, 0.25], ["P", "8f", 0.0239, 0.3486, 0.5336], ["P", "8f", 0.146, 0.034, 0.9996], ["P", "8f", 0.1488, 0.1683, 0.6029], ["P", "8f", 0.1779, 0.2483, 0.2605], ["P", "8f", 0.1823, 0.3632, 0.8906], ["O", "8f", 0.0239, 0.3983, 0.4273], ["O", "8f", 0.0602, 0.4028, 0.6327], ["O", "8f", 0.0769, 0.0655, 0.087], ["O", "8f", 0.0855, 0.2393, 0.5223], ["O", "8f", 0.0899, 0.1287, 0.693], ["O", "8f", 0.0918, 0.3019, 0.9437], ["O", "8f", 0.113, 0.038, 0.8863], ["O", "8f", 0.1161, 0.1549, 0.2844], ["O", "8f", 0.1291, 0.3491, 0.2322], ["O", "8f", 0.1527, 0.4516, 0.8219], ["O", "8f", 0.1935, 0.0822, 0.5273], ["O", "8f", 0.2419, 0.2731, 0.8348], ["O", "8f", 0.2441, 0.2375, 0.636], ["O", "8f", 0.2496, 0.3966, 0.9916]], "relaxed_in": "r²SCAN", "starting_structure": "a calculated one from the Materials Project"}, "ground_state": {"method": "r²SCAN", "program": "dft", "energy_above_hull_meV_per_atom": 0, "magnetic_order": "none"}, "notes_on_the_results": {"notes": ["The direction of the lowest principal value lies 40° from c.", "The conductivity would be 25% higher without four-phonon scattering, and unchanged in the relaxation-time approximation.", "Our own correction for the longest sound waves, which phono3py's mesh samples poorly, gives 5% of the conductivity.", "The grains' walls are taken to scatter every phonon. The conductivity in grains includes 0.87 W/(m K) of tunnelling, which was calculated again with the walls' scattering added to the modes' widths. The values by axis within one grain include tunnelling.", "Tunnelling isn't calculated again for the mean values without four-phonon scattering and with one isotope of each element, but is held at 0.87 W/(m K).", "By the fitted force constants, the lowest optical mode at Γ is 55 cm⁻¹, with 66% of its kinetic energy on O (12% on O8 and 10% on O7) and 25% on P (14% on P4); and the lowest mode of the waves that double the cell, at the zone-boundary point q = (1, 0, 0), is 43 cm⁻¹, with 71% of its kinetic energy on O (17% on O8 and 13% on O7) and 25% on P (11% on P2). A mode can be low because its atoms are heavy, so these shares needn't show which atom is held most loosely.", "At 600 K its phonons are strongly damped. Heat then also shifts their frequencies, which is left out, and can change the value by a third or more.", "A separate calculation of its harmonic spectrum, by frozen waves, found no imaginary mode at its own wavevectors."]}, "run_times": {"this_property": ["Drawing of randomly displaced supercells: 32 s on 4 vCPUs (AMD EPYC).", "r²SCAN single point, 74 runs: from 12 s (240 atoms, 1 k-point) to 2.2 min (400 atoms, 4 k-points) on 16 vCPUs, summing to 52 min.", "r²SCAN DFPT permittivity and Born charges with their ground state (80 atoms, 12 k-points, further k-points of its own for the field's response): 48 s on 16 vCPUs (AMD EPYC).", "phono3py and FourPhonon, phonon Boltzmann transport with three-phonon scattering and randomly sampled four-phonon processes, after a fit of force constants to given forces (80 atoms, 90 three-phonon q-points): 1.9 h on 16 vCPUs (AMD EPYC).", "Together these used 45 vCPU-hours."]}}